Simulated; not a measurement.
{"formula": "Er2RuIn", "space_group": "P4/mmm", "property": "surface energy and work function", "of": {"face": "(1 0 0)", "termination": "half a plane of Er, with RuIn at 1.71 Å beneath it as cut"}, "method": {"name": "r²SCAN on a slab", "program": "our DFT code", "known_error": "In our r²SCAN tests, work functions were 0.2 eV too low on average and up to 0.7 (37 faces of 16 crystals), and five elements' mean surface energies within 21% of measurement; compounds' are untested."}, "notes": ["The surface stress is rough: in our test on one face of a metal, it went from 0.8 to 1.9 N/m with the mesh and the thickness.", "The cut leaves half of one plane on each side, and a face that ends in a whole plane can have very different values.", "The cut breaks 15.4 Er–In (3.27 Å), 15.4 Er–Ru (2.91 Å), 11.5 Er–Er (3.21 to 3.43 Å) and 3.8 In–In (3.43 Å) bonds per nm², for the two new faces together.", "The slab is bare and stoichiometric. A learned potential (PET-OMat) chose its cut and starting positions, from which r²SCAN relaxed it. A reconstruction may have been missed, and no other thickness was tried.", "The remaining notes are on the crystal's structure and ground state.", "Er is calculated as trivalent, with its 4f electrons held in the core, so their moment and levels are left out. Its PAW file is pslibrary's, regenerated with an added f projector that was set by agreement with VASP."], "values": {"surface_energy_J_per_m2": 1.65, "work_function_eV": 2.83, "tensile_surface_stress_averaged_over_directions_N_per_m": 0.7, "outer_atoms_move_out_from_slab_middle_A": {"Er": -0.17}}, "structure": {"cell": {"a": 3.426, "c": 7.59}, "sites": [["Er", "2g", 0, 0, 0.2116], ["Ru", "1c", 0.5, 0.5, 0], ["In", "1d", 0.5, 0.5, 0.5]], "relaxed_in": "r²SCAN", "starting_structure": "a measured one from the Crystallography Open Database", "slab": {"atoms": 40, "thickness_A": 17.1, "surface_cell": {"a": 3.43, "b": 15.18, "gamma": 90.0}}}, "ground_state": {"method": "r²SCAN", "program": "our DFT code", "energy_above_hull_meV_per_atom": 0, "magnetic_order_without_4f_moments": "none"}, "notes_on_the_results": {"notes": ["Another cut of this face gives 1.69 J/m², as the mean of its two sides."]}, "run_times": {"this_property": ["The learned potential PET-OMat, first guess at the structure, which DFT may not use (4 atoms): 7 s on 4 vCPUs (AMD EPYC).", "The learned potential PET-OMat, screening and relaxations of candidate slabs, 3 runs (at most 112 atoms): from 33 s (1 face) to 2.2 min (14 faces) on 16 vCPUs, summing to 3.3 min.", "Our DFT code, r²SCAN relaxation in a fixed cell (8 atoms, 121 k-points, cell with vacuum, 4 steps): 46 s on 4 vCPUs (Intel Xeon).", "Our DFT code, r²SCAN relaxation in a fixed cell, 3 runs (cell with vacuum): from 61 s (20 atoms, 55 k-points, 4 steps) to 1.8 min (24 atoms, 44 k-points, 5 steps) on 16 vCPUs (Intel Xeon), summing to 4.0 min.", "Our DFT code, r²SCAN single point, 5 runs: from 25 s (4 atoms, 2,304 k-points) to 65 s (8 atoms, 256 k-points, cell with vacuum) on 4 vCPUs (Intel Xeon), summing to 4.2 min.", "Our DFT code, r²SCAN single point, 3 runs (cell with vacuum): from 1.8 min (20 atoms, 128 k-points) to 2.4 min (24 atoms, 96 k-points) on 16 vCPUs (Intel Xeon), summing to 6.2 min.", "Together these used 3.9 vCPU-hours.", "These runs were for 4 cuts of its faces together."]}}